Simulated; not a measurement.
{"formula": "InTe", "space_group": "Fm-3m", "property": "relaxed structure and ground state", "method": {"name": "r²SCAN0", "program": "dft", "in_general": "The crystal is relaxed with density functional theory in a plane-wave PAW code, using r²SCAN0, a hybrid of r²SCAN with a quarter of exact exchange, with spin. DFT starts from a learned potential's guess (PET-MAD or PET-OMat) where that lies near the starting structure, and from the starting structure too where the guess goes far. A few collinear magnetic orders are tried wherever a moment survives, and the relaxation keeps the starting symmetry unless such an order lowers it. All this is at 0 K, for perfectly ordered crystals, without zero-point energy, spin–orbit coupling, a Hubbard U or long-range dispersion forces. Here r²SCAN relaxes each crystal first and searches its magnetic orders. r²SCAN0 then relaxes it again on a coarser k-mesh, and its energy is corrected to the usual mesh by the change that r²SCAN shows between the two. In HSE06, where we tested it, that leaves an error of about 2 meV per atom in an insulator, and up to 20 in a metal. Where both functionals give a crystal no moments and a gap of over 0.15 eV, and r²SCAN shows that the coarser mesh displaces its structure, that is corrected in the same way."}, "notes": ["r²SCAN0 began from r²SCAN's result, and ran on a coarser k-mesh. Its energy is corrected to the usual mesh by the change that r²SCAN shows between the two, which in a metal leaves it uncertain by 5 to 20 meV per atom."], "values": {"volume_Å3_per_atom": 29.8, "density_g_per_cm3": 6.75, "formation_energy_eV_per_atom": -0.396, "band_gap_eV": 0.0, "magnetic_order": "none"}, "structure": {"cell": {"a": 6.201}, "sites": [["In", "4a", 0, 0, 0], ["Te", "4b", 0.5, 0.5, 0.5]], "relaxed_in": "r²SCAN0", "starting_structure": "a measured one from the Crystallography Open Database", "before_relaxation": {"space_group": "Fm-3m", "cell": {"a": 6.16}, "sites": [["In", "4a", 0, 0, 0], ["Te", "4b", 0.5, 0.5, 0.5]]}}, "measured": ["Measured at an unlisted temperature: a = 6.160 Å (Science 147, 1569, 1965; COD 1539306). That crystal was made under high pressure. The relaxed volume is 2.0% larger."], "notes_on_the_results": {"notes": ["Relaxed InTe: space group Fm-3m, 2 atoms in the primitive cell, 29.80 Å³ per atom, 6.75 g/cm³", "Neighbours: In has 6 Te at 3.10 Å [InTe₆ octahedron]. Te has 6 In at 3.10 Å.", "Formation energy: −0.396 eV per atom, from tetragonal In (space group I4/mmm) and trigonal Te (space group P3_121).", "Magnetism: no moments.", "r²SCAN had relaxed the crystal to 30.23 Å³ per atom.", "Band gap (r²SCAN0): none, so it is a metal."]}, "run_times": {"this_calculation": ["r²SCAN single point, 5 runs (2 atoms): from 3 s (5×5×5 k-mesh, spin-polarised) to 5 s (15×15×15 k-mesh) on 4 vCPUs (AMD EPYC), summing to 21 s.", "r²SCAN relaxation, 3 runs (2 atoms, 4 steps): from 7 s to 10 s (both of those: 12×12×12 k-mesh, spin-polarised) on 4 vCPUs, summing to 24 s.", "r²SCAN0 relaxation (2 atoms, 9×9×9 k-mesh, 4 steps): 2.5 min on 16 vCPUs (AMD EPYC).", "Together these used 44 vCPU-minutes."]}}